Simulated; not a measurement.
{"formula": "YAlO3", "space_group": "Pnma", "property": "Seebeck coefficient against doping and temperature", "of": {"carriers": "electrons"}, "method": {"name": "Boltzmann equation at a constant relaxation time, on r²SCAN's bands with spin–orbit coupling", "program": "The DFT code and BoltzTraP2 26.3.1", "known_error": "In our only tests with gaps over 1 eV in r²SCAN, on three oxides and TiCoSb, whose gaps reach 2.2 eV, it fell short of all 14 measured coefficients, typically by a third."}, "notes": ["BoltzTraP2 interpolated the bands from 106 k-points that symmetry leaves distinct, and misses further points near the edges by about 2 meV.", "Each mass is that of one parabolic band with as many electrons and the same conductivity or Seebeck coefficient.", "The values without an axis are for grains of all orientations side by side.", "While one sign of carrier conducts, the coefficient depends on how the relaxation time changes with energy, and not on its length. The second set of values has scattering in proportion to the density of states, which in doped crystals missed measurements by more, nearly always falling short, and sometimes had the wrong sign.", "Doping only moves the Fermi level in the static crystal's bands, which is crude at 10²¹ per cm³. Phonon drag and polarons are left out, and whether the crystal can be so doped or so heated isn't calculated.", "The remaining notes are on the crystal's structure and ground state.", "The gap in r²SCAN is typically 20 to 30% too narrow, by our tests."], "caution": "Some of these results are doubtful; see the notes after them.", "values": {"net_doping_per_cm3": [1e+18, 1e+19, 1e+20, 1e+21], "seebeck_coefficient_microvolt_per_K": {"300 K": [-634, -436, -239, -70], "600 K": [-714, -516, -319, -142], "900 K": [-772, -574, -377, -192]}, "seebeck_coefficient_with_scattering_by_density_of_states_microvolt_per_K": {"300 K": [-615, -416, -221, -29], "600 K": [-669, -470, -272, -73], "900 K": [-709, -510, -312, -119]}, "seebeck_coefficient_by_axis_microvolt_per_K": {"a": {"300 K": [-625, -427, -230, -65], "600 K": [-711, -513, -316, -149], "900 K": [-781, -583, -387, -207]}, "b": {"300 K": [-645, -446, -249, -79], "600 K": [-719, -520, -323, -136], "900 K": [-761, -563, -365, -172]}, "c": {"300 K": [-651, -452, -255, -72], "600 K": [-716, -518, -320, -130], "900 K": [-760, -562, -364, -172]}}, "conductivity_over_relaxation_time_1e18_per_ohm_m_s": {"300 K": [0.014, 0.14, 1.4, 14], "600 K": [0.013, 0.13, 1.3, 12], "900 K": [0.011, 0.11, 1.1, 10]}, "conductivity_over_relaxation_time_by_axis_1e18_per_ohm_m_s": {"a": {"300 K": [0.025, 0.25, 2.4, 21], "600 K": [0.022, 0.22, 2.2, 19], "900 K": [0.019, 0.19, 1.9, 17]}, "b": {"300 K": [0.01, 0.1, 1.1, 12], "600 K": [0.01, 0.1, 1.0, 9.9], "900 K": [0.0088, 0.088, 0.87, 7.9]}, "c": {"300 K": [0.0065, 0.065, 0.67, 7.7], "600 K": [0.0067, 0.067, 0.67, 6.3], "900 K": [0.0056, 0.056, 0.56, 5.0]}}, "fermi_level_above_the_conduction_band_bottom_eV": {"300 K": [-0.13, -0.07, -0.01, 0.12], "600 K": [-0.31, -0.19, -0.07, 0.09], "900 K": [-0.52, -0.34, -0.16, 0.05]}, "conductivity_mass_in_electron_masses": {"300 K": [2.0, 2.0, 2.0, 2.1], "600 K": [2.2, 2.2, 2.2, 2.4], "900 K": [2.5, 2.5, 2.6, 2.8]}, "seebeck_mass_in_electron_masses": {"300 K": [3.0, 3.0, 2.9, 2.4], "600 K": [2.8, 2.8, 2.7, 2.8], "900 K": [2.9, 2.9, 2.9, 3.0]}, "highest_power_factor_over_relaxation_time_1e10_W_per_m_K2_s": {"300 K": 9.2, "600 K": 24, "900 K": 37}, "doping_at_that_power_factor_per_cm3": {"300 K": 3e+20, "600 K": 1e+21, "900 K": 1e+21}, "seebeck_coefficient_at_that_power_factor_microvolt_per_K": {"300 K": -156, "600 K": -142, "900 K": -192}, "gap_of_these_bands_eV": 6.24}, "structure": {"cell": {"a": 5.326, "b": 7.378, "c": 5.18}, "sites": [["Y", "4c", 0.0528, 0.25, 0.4879], ["Al", "4a", 0, 0, 0], ["O", "4c", 0.4783, 0.25, 0.584], ["O", "8d", 0.2066, 0.5443, 0.7063]], "relaxed_in": "r²SCAN", "starting_structure": "a calculated one from the Materials Project"}, "ground_state": {"method": "r²SCAN", "program": "dft", "energy_above_hull_meV_per_atom": 0, "magnetic_order": "none"}, "notes_on_the_results": {"notes": ["The bands have a gap of 6.24 eV, against a gap of 6.26 eV without spin–orbit coupling.", "Within 0.3 eV of their bottom, the conduction bands have minima at Γ (one valley), at a point near k = (0, 0, 0.24) (2 valleys, 0.18 eV higher) and at the zone-boundary point k = (0, 0.5, 0.5) (one valley, 0.23 eV higher). Here k is in the reciprocal axes of the conventional cell. Valleys with a barrier of under 15 meV between them count as one.", "The highest power factor is sought among the dopings of 10¹⁷ to 10²¹ per cm³ that give the coefficient the carriers' own sign, and leave the Fermi level within 0.5 eV of the gap. At 600 and 900 K it is still rising at one of those limits."]}, "run_times": {"this_property": ["r²SCAN+SOC single point with band energies, 3 runs (20 atoms, 54 k-points): from 18 s (bands at 8 k-points) to 57 s (bands at 77 k-points) on 16 vCPUs (AMD EPYC), summing to 1.9 min.", "BoltzTraP2, band interpolation and Boltzmann transport (20 atoms, 21 bands, 106 irreducible k-points): 7 s on 4 vCPUs (AMD EPYC).", "BoltzTraP2, band interpolation and search for valleys (20 atoms, 21 bands, 106 irreducible k-points): 3 s on 4 vCPUs (AMD EPYC).", "Together these used 31 vCPU-minutes."]}}